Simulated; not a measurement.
{"formula": "CrSbTe", "space_group": "P2_13", "property": "electric field gradients and quadrupole couplings", "method": {"name": "r²SCAN", "program": "dft", "known_error": "In our tests on 74 crystals, none a known magnet or with a U, 83 quadrupole couplings lay typically 10% from the measured ones, but small ones can be far off, and in four salts with nearly degenerate d orbitals Fe's Mössbauer splittings were mostly 1.6 to 3 times too large."}, "notes": ["The gradients are for atoms at rest. Vzz is the tensor's principal value of largest size. A coupling is the size of eQVzz/h, for the isotope's tabulated quadrupole moment Q (Stone, IAEA, INDC(NDS)-0833, 2021).", "Spin–orbit coupling is left out, which can move the gradients at and beside Sb and Te. In our tests it moved some heavy elements' by next to nothing, and Bi's in Bi₂Se₃ by over half.", "The gradients are those of the magnetic state, whose order, uneven filling of the orbitals or slight distortion can give a site a gradient or an asymmetry that the structure's symmetry forbids. Where it makes a site's atoms differ, the largest is given. An NQR line leaves out the hyperfine field of that order, which would split it.", "The remaining notes are on the crystal's structure and ground state.", "r²SCAN can choose the wrong magnetic order, or give one to a crystal that really has none."], "caution": "The crystal's structure or ground state is in some doubt; see the notes after the results.", "values": {"sites": {"Cr": {"Vzz_1e21_V_per_m2": -0.45, "asymmetry": 0.0, "isotope": "53Cr", "quadrupole_coupling_size_MHz": 1.62, "highest_NQR_line_MHz": 0.812}, "Sb": {"Vzz_1e21_V_per_m2": 47.1, "asymmetry": 0.0, "Vzz_axis": "along ⟨111⟩ (towards a neighbouring Te)", "isotope": "121Sb", "quadrupole_coupling_size_MHz": 619, "highest_NQR_line_MHz": 186}, "Te": {"Vzz_1e21_V_per_m2": 27.8, "asymmetry": 0.0}}}, "structure": {"cell": {"a": 6.674}, "sites": [["Cr", "4a", 0.2494, 0.2494, 0.2494], ["Sb", "4a", 0.6262, 0.6262, 0.6262], ["Te", "4a", 0.8705, 0.8705, 0.8705]], "relaxed_in": "r²SCAN", "starting_structure": "a guess, made by putting other elements into a known structure and scaling its cell"}, "ground_state": {"method": "r²SCAN", "program": "dft", "energy_above_hull_meV_per_atom": 39, "magnetic_order": "ferromagnetic"}, "notes_on_the_results": {"notes": ["Among the atoms of Sb, Vzz lies along 4 different directions.", "By Löwdin's projections, Sb's p orbital along the axis of Vzz holds 0.84 electrons, and the two across it 1.33 each on average. These counts move charge from anions to cations, so they compare only between sites with like neighbours, and to about 0.03 electron. In our tests such counts followed large changes of a gradient, but not always those of about 10%.", "The remaining notes are on the crystal's structure and ground state.", "Without a U, the gap in r²SCAN of a compound with moments on an open d shell can be several times too narrow."]}, "run_times": {"this_property": ["r²SCAN single point with electric field gradients (12 atoms, 128 k-points, spin-polarised): 82 s on 4 vCPUs (AMD EPYC).", "r²SCAN single point (12 atoms, 128 k-points, spin-polarised): 72 s on 4 vCPUs (AMD EPYC).", "Together these used 10 vCPU-minutes."]}}